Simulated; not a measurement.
{"step": "CHCHC(O)CHCC* + O* → CCHC(O)CHCC* + OH*", "face": "Rh(211)", "about": "Part of a network of reactions for the thermal atomic layer deposition of Rh on itself. The slab was cut from the crystal at rev-vdW-DF2's lattice (a = 3.811 Å), and is 8.4 Å thick, with its lowest 50% of atoms held. It has (111) terraces three atoms wide, between (100) steps. In rev-vdW-DF2's tests of this slab with Cl, CO and an adatom, a finer k-mesh than the energies' moved an energy of adsorption by up to 0.02 eV (1.3%), a wider cell (where the site was the same) by 0.006 eV (0.4%), and more held layers by 0.03 eV (1.7%), where the percentages are of those energies' mean size. The clean slab has no moment in rev-vdW-DF2, but r²SCAN+rVV10 has a magnetic state that is 2 meV an atom lower, which isn't used.", "method": "Plane-wave PAW DFT in our DFT code. rev-vdW-DF2 made the structures and vibrations, from starts that learned potentials proposed, and r²SCAN+rVV10, optB88-vdW and RPBE are single points on those structures. optB88-vdW is close kin to rev-vdW-DF2, so their agreement shows little, and RPBE has no dispersion, so it binds large fragments too weakly. A star marks what is adsorbed. Each fragment is alone in its cell on a clean face, where a film that grows is crowded and rough. Energies are electronic, with no zero-point energy unless they say so. The slab is Rh72, with its lowest 36 atoms held, in a cell of 1.07 nm² by 25 Å, with a dipole correction. Its k-mesh is 2×2 shifted for structures and 3×3 for energies, which are extrapolated from a Gaussian smearing of 0.2 eV. Each energy had a search for lower electronic states. rev-vdW-DF2's also tested for a magnet, and the other methods have spin only where it found one. Wavenumbers are with the slab held still, so by the reduced mass the stretch of a bond to one of its atoms is too low, by up to about half where that atom is much the lighter. Reactants and products are each at their lowest found, and apart, from runs that aren't among those timed here. Atoms count as bonded within 1.22 times the sum of their covalent radii plus 0.1 Å, and hollows of different stacking aren't told apart.", "search": "The learned potential PET-MAD began 18 scans and 40 guesses with the bonds half made, and refined the lowest, which it also tried at 24 other places. Another learned potential climbed from 32 copies of the lowest tops. DFT tried 4 of the lowest paths, and a lower one may exist. Moves between sites and conformers are taken to be faster than the step. One calculator jumped between all these structures, which is the likely cause of any warning on its trajectory's energy.", "known_errors": ["Against 15 barriers of small molecules on Ru, Rh, Ir and NiAl, derived from measurements (three are those of functionals that match molecular beams, one of them RPBE), the mean absolute error was 0.41 eV (46% of the mean size) in rev-vdW-DF2, 0.50 (55%) in r²SCAN+rVV10, 0.35 (39%) in optB88-vdW and 0.16 (18%) in RPBE. On average rev-vdW-DF2 put the 7 from the gas 0.56 eV (77%) too low, the 5 splittings on the surface 0.29 eV (31%) too low and the 3 recombinations 0.28 eV (22%) too high. In rev-vdW-DF2, 29 differences between them of over 0.2 eV (0.87 on average) were 58% off, and 86% had the right sign. So rev-vdW-DF2 missed our pass mark (0.2 eV and 25%, with differences under 50% off and 85% right in sign). RPBE met it. Trends between faces are barely tested. No measured case had a halogen, a precursor or a large ligand, or was on Mo or a silicide.", "A random 162 steps were searched again on PET-MAD alone, about three times as hard and from another seed. In rev-vdW-DF2 its top was over 0.1 eV lower (about 14% of a typical barrier) in 24, and that much higher in 11. Only 10 of the lower ones were converged saddles that lead to the products, and those were at most 0.5 eV lower.", "As a test of the program alone, VASP made r²SCAN+rVV10 single points on the same structures for 1099 steps of smaller fragments without spin. Its barriers differed from our DFT code's by a mean 0.004 eV (0.6% of their mean size), and by at most 0.03."], "outcome": "The top is a saddle that was converged on DFT's forces, with a negative curvature along its mode. DFT relaxations from its two sides gave the structures before and after it. Those could stop at 0.05 eV/Å, so either may be a shelf and no true minimum.", "top_above_the_reactants_eV": {"rev-vdW-DF2": 1.27, "r²SCAN+rVV10": 1.34, "optB88-vdW": 1.4, "RPBE": 1.65, "range": "0.38 eV, 27% of their mean size (0.13 eV without RPBE)"}, "reaction_energy_eV": {"rev-vdW-DF2": -0.37, "r²SCAN+rVV10": -0.33, "optB88-vdW": -0.36, "RPBE": -0.56, "range": "0.23 eV, 57% of their mean size (0.04 eV without RPBE)", "signs": "agree"}, "rates": {"about": "By transition-state theory, at kT/h over the highest in free energy of the top and the two sides, with no tunnelling, diffusion or count of equivalent paths. Where two fragments meet, a constant is per site, and is to be multiplied by both coverages. The adsorbate's atoms vibrate harmonically on a rigid slab, with imaginary modes and those under 50 cm⁻¹ raised to that, which understates the entropy of what is loosely bound.", "°C": [200, 300, 400], "forward": {"rev-vdW-DF2_zero_point_change_to_the_top_eV": -0.17, "rev-vdW-DF2_prefactor_over_the_top_at_300_°C_per_s": "3.6e+12", "log10_rate_constant_per_s": {"rev-vdW-DF2": [0.8, 2.9, 4.4], "r²SCAN+rVV10": [0.0, 2.3, 3.9], "optB88-vdW": [-0.5, 1.8, 3.4], "RPBE": [-3.2, -0.4, 1.6], "range": [4.0, 3.3, 2.8], "range_without_RPBE": [1.3, 1.1, 1.0]}}, "backward": {"rev-vdW-DF2_zero_point_change_to_the_top_eV": -0.18, "rev-vdW-DF2_prefactor_over_the_top_at_300_°C_per_s": "2.0e+12", "log10_rate_constant_per_s": {"rev-vdW-DF2": [-3.3, -0.5, 1.4], "r²SCAN+rVV10": [-3.6, -0.8, 1.2], "optB88-vdW": [-4.5, -1.5, 0.6], "RPBE": [-9.3, -5.5, -2.8], "range": [6.0, 5.0, 4.2], "range_without_RPBE": [1.2, 1.0, 0.8]}}}, "in_rev-vdW-DF2": {"apart": {"CHCHC(O)CHCC*": "C to 4 Rh; C to 2 Rh (×2); C to 1 Rh (×2); O to 1 Rh", "O*": "O to 2 Rh", "CCHC(O)CHCC*": "C to 3 Rh (×2); C to 2 Rh; C to 1 Rh (×2)", "OH*": "O to 2 Rh"}, "along_the_path": {"before": {"eV_against_the_top_on_the_structures_mesh": -0.69, "parting_C9–H10_Å": 1.1, "forming_H10–O11_Å": 2.38, "bonded": "C to 4 Rh; C to 2 Rh (×2); C to 1 Rh (×3); O to 2 Rh (×2)"}, "top": {"eV_against_the_top_on_the_structures_mesh": 0.0, "parting_C9–H10_Å": 1.36, "forming_H10–O11_Å": 1.27, "bonded": "C to 4 Rh; C to 2 Rh; C to 1 Rh (×3); O to 2 Rh (×2); C to 3 Rh"}, "after": {"eV_against_the_top_on_the_structures_mesh": -0.82, "parting_C9–H10_Å": 3.0, "forming_H10–O11_Å": 0.98, "bonded": "C to 4 Rh; C to 2 Rh; C to 1 Rh (×3); O to 1 Rh; C to 3 Rh; O to 2 Rh"}}, "at_the_top": {"bonds_to_the_slab_Å": {"C1–Rh(s)": [2.01, 2.17, 2.17, 2.24], "C2–Rh(s)": [2.11, 2.14], "C3–Rh(s)": [2.18], "C5–Rh(s)": [2.15], "O6–Rh(s)": [2.19, 2.38], "C7–Rh(s)": [2.22], "C9–Rh(s)": [1.94, 2.2, 2.47], "O11–Rh(s)": [1.98, 1.99]}, "own_bonds_Å": {"C1–C2": 1.37, "C2–C3": 1.43, "C3–C5": 1.51, "C5–O6": 1.34, "C5–C7": 1.46, "C7–C9": 1.43, "C9–H10": 1.36}, "bader_charge_e": -1.73, "bader_charges_e": {"C1": -0.32, "C2": -0.25, "C3": -0.03, "C5": 0.59, "O6": -0.99, "C7": -0.09, "C9": -0.36, "O11": -0.83}, "work_function_eV": {"clean": 5.15, "with_it": 5.18}, "d_band_centre_of_the_bonded_atoms_when_clean_eV": -1.73, "largest_move_of_a_slab_atom_Å": 0.19, "wavenumbers_cm-1": "1500i 143 196 232 253 276 299 317 326 341 364 384 421 477 518 520 558 596 641 783 803 861 944 1045 1077 1143 1197 1224 1259 1335 1489 2947 3026", "structure_Å": "C1 0.00 0.00 0.28; C2 1.21 0.59 0.56; C3 2.17 1.26 1.37; H4 1.85 1.86 2.22; C5 3.59 0.75 1.35; O6 4.60 1.58 1.65; C7 3.66 -0.69 1.16; H8 2.70 -1.18 1.40; C9 4.58 -1.58 0.54; H10 4.35 -2.86 0.96; O11 3.77 -3.95 1.24; Rh(s) 1.52 -0.39 -1.33; Rh(s) -0.56 1.33 -1.35; Rh(s) -1.95 -0.44 0.06; Rh(s) 0.09 -2.15 0.04; Rh(s) 1.90 2.24 -0.56; Rh(s) 3.95 0.42 -0.74; Rh(s) 4.34 3.03 0.03; Rh(s) 6.34 1.28 0.06; Rh(s) 3.62 -2.16 -1.36; Rh(s) 6.11 -1.30 -0.62; Rh(s) 4.35 -5.45 0.09; Rh(s) 2.16 -3.83 0.08"}}, "run_times": ["a search for a fragment's poses with the learned potential PET-MAD (82 atoms): 868 s on 16 vCPUs (Intel Xeon).", "a search for a step's saddles with the learned potential PET-MAD (83 atoms): 2,833 s on 16 vCPUs (Intel Xeon).", "rev-vdW-DF2 search for a saddle and its ends in our DFT code, with the learned potential PET-MAD choosing the steps, 2 runs (83 atoms): 681 to 858 s each on 16 vCPUs (AMD EPYC, Intel Xeon).", "rev-vdW-DF2 relaxation of a slab in our DFT code (72 atoms): 34 s on 16 vCPUs (AMD EPYC).", "rev-vdW-DF2 single point on a slab in our DFT code, with a search for lower electronic states, 3 runs (72 to 83 atoms): 25 to 761 s each on 16 vCPUs (AMD EPYC, Intel Xeon).", "r²SCAN+rVV10 single point on a slab in our DFT code, with a search for lower electronic states, 2 runs (72 to 83 atoms): 122 to 153 s each on 16 vCPUs (AMD EPYC).", "optB88-vdW single point on a slab in our DFT code, with a search for lower electronic states, 2 runs (72 to 83 atoms): 38 to 93 s each on 16 vCPUs (AMD EPYC).", "RPBE single point on a slab in our DFT code, with a search for lower electronic states, 2 runs (72 to 83 atoms): 29 to 111 s each on 16 vCPUs (AMD EPYC, Intel Xeon).", "searches for saddles and their ends with a learned potential, and not DFT (83 atoms): 36 s on one shared H100.", "rev-vdW-DF2 force constants of an adsorbate by finite differences in our DFT code, 2 runs (83 atoms): 494 to 894 s each on 16 vCPUs (AMD EPYC, Intel Xeon)."]}